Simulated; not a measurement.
{"formula": "BaYAgSe3", "space_group": "Cmcm", "property": "point defect", "of": {"defect": "Mg on Y's site"}, "method": {"name": "HSE06 supercell at one k-point, with the atoms held where r²SCAN+rVV10 left them after a search in PBEsol, and corrected for its size", "program": "VASP 6.6.1, with our DFT code for the band gap and the permittivities, and pydefect 0.10.1 for the correction", "known_error": "Only two deep acceptors' levels were checked, which were 0.06 and 0.13 eV deeper than measured."}, "notes": ["Charges from +1 to −1 were calculated, in a supercell of 48 atoms whose images lie 9.5 Å apart. There, at one mean-value k-point, away from Γ, VASP relaxed six defect structures with PBEsol, and then, with r²SCAN+rVV10, the best at each charge that the defect held. A relaxation stops, often at its first step in the second functional, once it is predicted to gain under 4 meV more in the first or 8 meV in the second, and that gain is counted. One that runs out of steps may have up to 50 meV left. The size correction (after Kumagai and Oba) uses a static permittivity of 12.8 to 16.5 by axis.", "Only the nearest neighbours are listed, so longer bonds may be left out.", "The remaining notes are on the crystal's structure and ground state.", "r²SCAN+rVV10 puts Cu's and Ag's filled d levels too high, so such a compound's gap is typically 0.6 to 1.1 eV too narrow, and can close."], "caution": "Some of these results are doubtful; see the notes after them.", "structure": {"cell": {"a": 4.253, "b": 14.098, "c": 10.678}, "sites": [["Ag", "4c", 0, 0.4682, 0.25], ["Ba", "4c", 0, 0.7503, 0.25], ["Y", "4a", 0, 0, 0], ["Se", "4c", 0, 0.0787, 0.25], ["Se", "8f", 0, 0.3629, 0.0494]], "relaxed_in": "r²SCAN+rVV10", "starting_structure": "a measured one from the Crystallography Open Database"}, "values": {"host_band_gap_eV": 2.07, "stable_charges": [0, -1], "transition_levels": [{"charges": "0/-1", "above_valence_band_eV": null, "below_conduction_band_eV": null}]}, "ground_state": {"method": "r²SCAN+rVV10", "program": "our DFT code", "energy_above_hull_meV_per_atom": 0, "magnetic_order": "none"}, "notes_on_the_results": {"notes": ["VASP then ran HSE06 on two of the defect's structures and on the perfect cell, with the atoms held. Those are the states that were stable in r²SCAN or might become so, and the hybrid hasn't tested any other charge. The valence-band top is the perfect cell's highest level, moved by r²SCAN's step from its k-point to the true top, and the gap of 2.1 eV is HSE06's by our DFT code.", "A carrier is widely spread in the hybrid. In so small a cell its exchange with itself and the size correction then make its level too deep, so that isn't settled. In our tests such acceptors came out 0.15 to 0.35 eV deeper than measured.", "As the Fermi level rises through the gap, the defect's charge goes from 0 to −1. (0/−1) isn't settled, and came out 0.05 eV above the valence-band top and 2.02 eV below the conduction-band bottom. No positive state was found to be stable in the gap.", "Counting from the valence-band top, the study from r²SCAN+rVV10's energies, in the same gap, has (0/−1) shallow, about 0.031 eV from the valence-band top by a hydrogen-like model.", "At a charge of −1, it has 6 Se at 2.80 to 2.92 Å and 4 Ag at 3.49 Å, where Y had 6 Se at 2.89 to 2.92 Å and 4 Ag at 3.44 Å. At a charge of 0, with one unpaired electron, it has 6 Se at 2.79 to 2.92 Å and 4 Ag at 3.49 Å, where Y had 6 Se at 2.89 to 2.92 Å and 4 Ag at 3.44 Å.", "At a charge of 0 a carrier has a wide orbital, which in so small a cell gains up to 0.10 eV too much by exchange with itself, so it may be bound that much less."]}, "run_times": {"this_property": ["Our DFT code, r²SCAN single point, 2 runs (12 atoms): 15 s (48 k-points) and 25 s (144 k-points) on 4 vCPUs (AMD EPYC).", "Our DFT code, r²SCAN single point with band energies (12 atoms, 48 k-points, bands at 52 k-points): 10 s on 16 vCPUs (AMD EPYC).", "Our DFT code, r²SCAN single point with band energies, 2 runs (12 atoms): 11 s (48 k-points, bands at 8 k-points) and 13 s (81 k-points, bands at 4 k-points) on 4 vCPUs (AMD EPYC).", "Our DFT code, HSE06 single point (12 atoms, 48 k-points): 1.8 min on 16 vCPUs (AMD EPYC).", "Our DFT code, r²SCAN DFPT Γ-point phonons, permittivity and Born charges with their ground state (12 atoms, 81 k-points, further k-points of its own for the field's response): 76 s on 16 vCPUs (AMD EPYC).", "pydefect, finite-size charge corrections, 7 runs: 2 to 3 s each on 4 vCPUs, summing to 15 s.", "Its runs, timed or not, include those on the perfect crystal, and the semilocal search for the defect's structures."]}}